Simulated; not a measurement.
{"formula": "AcCrUO6", "space_group": "P-31c", "property": "magnetic ground state among collinear orders", "method": {"name": "r²SCAN+U (U = 1 eV on Cr and 1 eV on uranium)", "program": "dft", "known_error": "On oxides and halides with a U in our tests, it told rightly whether a magnet has a net moment or is an antiferromagnet in 158 of 184, missed measured ordered moments by 0.3 μB on average, and gave an order to 10 of 11 that really have none."}, "notes": ["The moments are spins alone, and a site's is that within a sphere whose radius is about 0.4 of its atom's shortest bond.", "The values with spin–orbit coupling rest on a further run, with no atom moved and the spins started along c. All the others leave it out.", "In our tests on oxides, the gap in r²SCAN with a U missed measured ones by 0.5 eV on average, and was about as often too wide as too narrow.", "With spin–orbit coupling a gap in r²SCAN+U is usually too narrow, so it needn't be nearer the real one than the gap without."], "caution": "Some of these results are doubtful; see the notes after them.", "structure": {"cell": {"a": 5.394, "c": 10.774}, "sites": [["Cr", "2c", "1/3", "2/3", 0.25], ["Ac", "2b", 0, 0, 0], ["U", "2d", "2/3", "1/3", 0.25], ["O", "12i", 0.0116, 0.3738, 0.1466]], "relaxed_in": "r²SCAN+U (U = 1 eV on Cr and 1 eV on uranium)", "starting_structure": "a calculated one from the Alexandria database"}, "values": {"magnetic_order": "antiferromagnetic", "kind_of_order_is_decided_in_this_method": false, "net_moment_μB_per_formula_unit": 0.0, "site_moments_μB": {"Cr": [2.41, -2.41], "U": [0.07, -0.07]}, "with_spin_orbit": {"sizes_of_spin_moments_μB": {"Cr": 2.41}}, "without_it_on_the_same_k_points": {"sizes_of_spin_moments_μB": {"Cr": 2.41}}, "list_of_orders": [{"order": "the ground state's order (spins opposed in none of the Cr–Cr pairs at 5.39 Å and all at 6.22 Å)", "energy_meV_per_magnetic_atom": -0.3}, {"order": "spins opposed in none of the Cr–Cr pairs at 5.39 Å and half at 6.22 Å", "energy_meV_per_magnetic_atom": -0.1}, {"order": "spins opposed in 2/3 of the Cr–Cr pairs at 5.39 Å and 1/3 at 6.22 Å", "energy_meV_per_magnetic_atom": -0.1}, {"order": "parallel spins", "energy_meV_per_magnetic_atom": 0}]}, "ground_state": {"method": "r²SCAN+U", "program": "dft", "energy_above_hull_meV_per_atom": 8}, "notes_on_the_results": {"notes": ["By their coarse meshes of k-points, the list's energies can be several meV off.", "The lowest orders that were compared lie within 1 meV per magnetic atom of each other, so in this method the crystal would order only below about 10 K, if at all, unless other pairs of spins couple more strongly.", "The magnetic order is undecided, since the lowest states are too close to rank with confidence. One of them has a net moment of 3.0 μB per formula unit, and the values are for another. Spins are parallel out to 5.39 Å, and opposed in all of the Cr–Cr pairs at 6.22 Å and in all at 8.23 Å. The spins form alternating (001) layers, 5.4 Å apart.", "This is the lowest state found from seven collinear starts. The list's distances and energies, per Cr, are from rougher runs with fewer k-points, on the structure relaxed from parallel spins. With the full k-points, and relaxed only where that promised a gain, this state lies 0.3 meV per Cr below parallel spins. Relaxing this order promised next to no gain, so its structure is the one to which the parallel start relaxed. The gap depends on the order: in r²SCAN+U and on the same k-points, another state, with a net moment of 3.0 μB per formula unit, has a gap that is 0.21 eV narrower. The list leaves out further states, from 0.0 up."]}}